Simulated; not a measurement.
{"series": "Wet etching by HCl, with 3 further water molecules: Si–NHSiH₃, with NH₂ or F on the centre", "what_changes": "the number of F groups on the centre", "about": "These values are gathered from the members' own records, and the series may have further members that aren't given here. A pair of members is compared in the methods that have both. The methods disagree on it if two put it in opposite orders, each by more than any stated margin, and it's otherwise too close to tell if one is within that margin. Signs are counted likewise. A percentage is null where the mean size is within the margin. Agreement between methods doesn't show that they're right.", "quantities": [{"quantity": "the free energy of the whole reaction with the neutral reagent, between separate molecules with no explicit water at 25 °C, in kJ/mol", "methods_and_checks": ["Each cluster is a free molecule, whose name gives the bond that breaks after a dash, or as atoms 1 and 2 of its SMILES, and one step's rate isn't a film's etch rate. The functionals' values are def2-TZVPD single points by PySCF 2.15.1, in SMD water unless another continuum is named, on B3LYP-D4's structures, which a learned potential proposed, and with B3LYP-D4's vibrations. Any CCSD(T) is Psi4 1.11's DLPNO, with MP2's correction to the basis limit and ωB97M-V's solvation. The separate reactants are the cluster alone, and the etchant with its waters, each at 1 mol/L but for water, which is pure.", "Against eight measured equilibria, ωB97M-V's net reactions are 28 kJ/mol (109%) too favourable for the four in which HF replaces a borate's OH, and 6 (47%) off on average for the rest."], "members": [{"member": "Si(NH₂)₃–NHSiH₃", "ωB97M-V": -45.1, "PBE0-D3(BJ)": -47.6, "r²SCAN-D4": -47.2, "LC-ωPBE-D3(BJ)": -43.2, "CCSD(T)": -42.3, "ωB97M-V in C-PCM": -42.7}, {"member": "Si(NH₂)₂F–NHSiH₃", "ωB97M-V": -33.0, "PBE0-D3(BJ)": -34.9, "r²SCAN-D4": -35.5, "LC-ωPBE-D3(BJ)": -30.8, "CCSD(T)": -31.5, "ωB97M-V in C-PCM": -30.9}, {"member": "SiF₃–NHSiH₃", "ωB97M-V": 1.3, "PBE0-D3(BJ)": -0.5, "r²SCAN-D4": -2.5, "LC-ωPBE-D3(BJ)": 4.1, "CCSD(T)": 1.8, "ωB97M-V in C-PCM": 1.1}], "agreement": {"margin": 4.0, "all methods": {"on_each_member's_sign": {"agree": 2, "disagree": 0, "too_close_to_tell": 1}, "on_each_pair's_order": {"agree": 3, "disagree": 0}}, "PBE0-D3(BJ) against ωB97M-V": {"on_each_member's_sign": {"agree": 2, "disagree": 0, "too_close_to_tell": 1}, "on_each_pair's_order": {"agree": 3, "disagree": 0}, "mean_difference": -2.07, "mean_absolute_difference_as_percent_of_the_mean_size": 7.8, "mean_absolute_difference_in_changes_between_members_as_percent_of_their_mean_size": 1.5}, "r²SCAN-D4 against ωB97M-V": {"on_each_member's_sign": {"agree": 2, "disagree": 0, "too_close_to_tell": 1}, "on_each_pair's_order": {"agree": 3, "disagree": 0}, "mean_difference": -2.8, "mean_absolute_difference_as_percent_of_the_mean_size": 10.6, "mean_absolute_difference_in_changes_between_members_as_percent_of_their_mean_size": 3.7}, "LC-ωPBE-D3(BJ) against ωB97M-V": {"on_each_member's_sign": {"agree": 2, "disagree": 0, "too_close_to_tell": 1}, "on_each_pair's_order": {"agree": 3, "disagree": 0}, "mean_difference": 2.3, "mean_absolute_difference_as_percent_of_the_mean_size": 8.7, "mean_absolute_difference_in_changes_between_members_as_percent_of_their_mean_size": 1.9}, "CCSD(T) against ωB97M-V": {"on_each_member's_sign": {"agree": 2, "disagree": 0, "too_close_to_tell": 1}, "on_each_pair's_order": {"agree": 3, "disagree": 0}, "mean_difference": 1.6, "mean_absolute_difference_as_percent_of_the_mean_size": 6.0, "mean_absolute_difference_in_changes_between_members_as_percent_of_their_mean_size": 5.0}, "ωB97M-V in C-PCM against ωB97M-V": {"on_each_member's_sign": {"agree": 2, "disagree": 0, "too_close_to_tell": 1}, "on_each_pair's_order": {"agree": 3, "disagree": 0}, "mean_difference": 1.43, "mean_absolute_difference_as_percent_of_the_mean_size": 5.9, "mean_absolute_difference_in_changes_between_members_as_percent_of_their_mean_size": 5.6}}}, {"quantity": "the free-energy barrier at 25 °C, in kJ/mol, as the largest rise from the separate reactants, their complex or an intermediate", "methods_and_checks": ["Each cluster is a free molecule, whose name gives the bond that breaks after a dash, or as atoms 1 and 2 of its SMILES, and one step's rate isn't a film's etch rate. The functionals' values are def2-TZVPD single points by PySCF 2.15.1, in SMD water unless another continuum is named, on B3LYP-D4's structures, which a learned potential proposed, and with B3LYP-D4's vibrations. Any CCSD(T) is Psi4 1.11's DLPNO, with MP2's correction to the basis limit and ωB97M-V's solvation. The separate reactants are the cluster alone, and the etchant with its waters, each at 1 mol/L but for water, which is pure. Every method's barrier is along the path whose top is the lowest found by ωB97M-V, though it may start from a minimum beside that path, and every method's highest free energy is on that same path, which needn't be the lowest by the other methods. These calculations missed their check against measurements. ωB97M-V's barriers are 13 kJ/mol (17%) off on average for molecules in water, and order 49 of 53 clearly different pairs rightly, but its differences are about as far off as the measured ones are large. Against films' etch rates it's 27 kJ/mol (30%) off for Si, Ge and their compounds, and 44 (54%) too low for metals' oxides. It orders only 24 of 35 clear pairs of films rightly, and wrongly makes nitride faster than silica in dilute HF, and Ge slower than Si in H₂O₂.", "The etchant's parts start together, and the cost of bringing them together from a dilute bath is left out."]}, {"quantity": "the path's highest free energy above the separate reactants at 25 °C, in kJ/mol", "methods_and_checks": ["Each cluster is a free molecule, whose name gives the bond that breaks after a dash, or as atoms 1 and 2 of its SMILES, and one step's rate isn't a film's etch rate. The functionals' values are def2-TZVPD single points by PySCF 2.15.1, in SMD water unless another continuum is named, on B3LYP-D4's structures, which a learned potential proposed, and with B3LYP-D4's vibrations. Any CCSD(T) is Psi4 1.11's DLPNO, with MP2's correction to the basis limit and ωB97M-V's solvation. The separate reactants are the cluster alone, and the etchant with its waters, each at 1 mol/L but for water, which is pure. Every method's barrier is along the path whose top is the lowest found by ωB97M-V, though it may start from a minimum beside that path, and every method's highest free energy is on that same path, which needn't be the lowest by the other methods. These calculations missed their check against measurements. ωB97M-V's barriers are 13 kJ/mol (17%) off on average for molecules in water, and order 49 of 53 clearly different pairs rightly, but its differences are about as far off as the measured ones are large. Against films' etch rates it's 27 kJ/mol (30%) off for Si, Ge and their compounds, and 44 (54%) too low for metals' oxides. It orders only 24 of 35 clear pairs of films rightly, and wrongly makes nitride faster than silica in dilute HF, and Ge slower than Si in H₂O₂.", "The etchant's parts start together, and the cost of bringing them together from a dilute bath is left out."], "members": [{"member": "Si(NH₂)₂F–NHSiH₃", "ωB97M-V": 9.4, "PBE0-D3(BJ)": 16.5, "r²SCAN-D4": 13.3, "LC-ωPBE-D3(BJ)": 11.4, "CCSD(T)": 10.5, "ωB97M-V in C-PCM": 9.2}, {"member": "SiF₃–NHSiH₃", "ωB97M-V": 39.8, "PBE0-D3(BJ)": 49.2, "r²SCAN-D4": 42.5, "CCSD(T)": 47.1, "ωB97M-V in C-PCM": 47.4}]}]}